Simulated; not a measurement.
{"formula": "KIn3", "space_group": "Cmcm", "property": "band gap", "method": {"name": "HSE06, without phonons or spin–orbit coupling", "program": "dft", "known_error": "In our tests HSE06 closed several narrow gaps, of up to 0.3 eV, and an optical one of 0.75 eV. A zero can also be false where the real crystal has a lower symmetry."}, "values": {"band_gap_eV": 0.0, "band_gap_with_spin_orbit_eV": null}, "structure": {"cell": {"a": 5.148, "b": 12.103, "c": 7.616}, "sites": [["K", "4c", 0, 0.0815, 0.25], ["In", "4c", 0, 0.7885, 0.25], ["In", "8f", 0, 0.3758, 0.0524]], "relaxed_in": "r²SCAN", "starting_structure": "a calculated one from the Alexandria database"}, "ground_state": {"method": "r²SCAN", "program": "dft", "energy_above_hull_meV_per_atom": 27, "band_gap_eV": 0.0, "magnetic_order": "none"}, "notes_on_the_results": {"notes": ["HSE06 with spin–orbit coupling wasn't run, since so plain a metal would have no gap with it either."]}, "run_times": {"this_property": ["HSE06 single point with band energies (8 atoms, 108 k-points, bands at 7 k-points): 69 s on 16 vCPUs (Intel Xeon)."]}}